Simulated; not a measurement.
{"formula": "AgGaSiSe4", "space_group": "I-4", "property": "point defect", "of": {"defect": "Mg on Ga's site"}, "method": {"name": "HSE06 supercell at one k-point, with the atoms held where r²SCAN+rVV10 left them after a search in PBEsol, and corrected for its size", "program": "VASP 6.6.1, with our DFT code for the band gap and the permittivities, and pydefect 0.10.1 for the correction"}, "notes": ["Charges from +1 to −1 were calculated, in a supercell of 56 atoms whose images lie 11.5 Å apart. There, at one mean-value k-point, away from Γ, VASP relaxed seven defect structures with PBEsol, and then, with r²SCAN+rVV10, the best at each charge that the defect held. A relaxation stops, often at its first step in the second functional, once it is predicted to gain under 4 meV more in the first or 8 meV in the second, and that gain is counted. One that runs out of steps may have up to 50 meV left. The size correction (after Kumagai and Oba) uses a static permittivity of 9.3 to 10.0 by axis.", "Only the nearest neighbours are listed, so longer bonds may be left out.", "The remaining notes are on the crystal's structure and ground state.", "r²SCAN+rVV10 puts Cu's and Ag's filled d levels too high, so such a compound's gap is typically 0.6 to 1.1 eV too narrow, and can close."], "caution": "Some of these results are doubtful; see the notes after them.", "values": {"host_band_gap_eV": 2.64, "stable_charges": [0, -1], "transition_levels": [{"charges": "0/-1", "above_valence_band_eV": 0.14, "below_conduction_band_eV": 2.5, "kind": "shallow acceptor"}]}, "structure": {"cell": {"a": 5.749, "c": 10.253}, "sites": [["Ag", "2a", 0, 0, 0], ["Ga", "2c", 0, 0.5, 0.25], ["Si", "2b", 0, 0, 0.5], ["Se", "8g", 0.2146, 0.2336, 0.6346]], "relaxed_in": "r²SCAN+rVV10", "starting_structure": "a guess, made by putting other elements into a structure that a learned potential had relaxed, and scaling its cell"}, "ground_state": {"method": "r²SCAN+rVV10", "program": "our DFT code", "energy_above_hull_meV_per_atom": 0, "magnetic_order": "none"}, "notes_on_the_results": {"notes": ["VASP then ran HSE06 on two of the defect's structures and on the perfect cell, with the atoms held. Those are the states that were stable in r²SCAN or might become so, and the hybrid hasn't tested any other charge. The valence-band top is the perfect cell's highest level, moved by r²SCAN's step from its k-point to the true top, and the gap of 2.6 eV is HSE06's by our DFT code.", "As the Fermi level rises through the gap, the defect's charge goes from 0 to −1. (0/−1) is shallow: no deeper state of its hole was found, and a hydrogen-like model with a calculated band mass of 0.9 free-electron masses binds it by roughly 0.14 eV. No positive state was found to be stable in the gap.", "Counting from the valence-band top, the study from r²SCAN+rVV10's energies, in the same gap, has (0/−1) shallow, about 0.14 eV from the valence-band top by a hydrogen-like model.", "At a charge of −1, it has 4 Se at 2.56 Å, where Ga had 4 Se at 2.43 Å.", "In HSE06 some of the charge is in a band at a charge of 0, so that state is left out.", "These further numbers aren't settled. A state at a charge of 0 isn't counted, since some of the charge is in a band. If it is counted, then by HSE06's own states, at 0 and −1, (0/−1) lies 0.24 eV above the valence-band top. The energy of so spread a hole depends on the cell. At its one k-point, the perfect crystal's highest filled level lies 0.07 eV below the valence-band top, and the hole gains up to 0.10 eV by exchange with itself.", "A shallow level's depth isn't the hybrid's own, since the model takes its mass and permittivity from the study in r²SCAN. HSE06 often makes so wide a gap too narrow, by a few tenths of an eV or, in the widest, by over 2 eV, so levels may lie further from one edge or both than is given, and one just inside the true gap may be missed."], "on_the_method": {"known_error": "Only two deep acceptors' levels were checked, which were 0.06 and 0.13 eV deeper than measured."}}, "run_times": {"this_property": ["Our DFT code, r²SCAN single point, 2 runs (7 atoms): 9 s (4×4×4 k-mesh) and 13 s (245 k-points) on 4 vCPUs (AMD EPYC).", "Our DFT code, r²SCAN single point with band energies, 2 runs (7 atoms, 4×4×4 k-mesh): 8 s (bands at 13 k-points) and 14 s (bands at 63 k-points) on 4 vCPUs (AMD EPYC).", "Our DFT code, HSE06 single point with band energies (7 atoms, 4×4×4 k-mesh, bands at 3 k-points): 2.2 min on 16 vCPUs (Intel Xeon).", "Our DFT code, r²SCAN single point with band energies (7 atoms, 5×5×5 k-mesh, bands at 4 k-points): 14 s on 4 vCPUs (Intel Xeon).", "Our DFT code, r²SCAN DFPT Γ-point phonons, permittivity and Born charges with their ground state (7 atoms, 5×5×5 k-mesh, further k-points of its own for the field's response): 51 s on 16 vCPUs (Intel Xeon).", "pydefect, finite-size charge corrections, 7 runs: 2 to 3 s each on 4 vCPUs, summing to 17 s.", "Its runs, timed or not, include those on the perfect crystal, and the semilocal search for the defect's structures."]}}